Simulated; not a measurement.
{"formula": "KGdCoO3", "space_group": "Cmcm", "property": "electric field gradients and quadrupole couplings", "method": {"name": "r²SCAN+U (U = 2.3 eV on Co)", "program": "dft", "known_error": "In our tests on 74 crystals, none a known magnet or with a U, 83 quadrupole couplings lay typically 10% from the measured ones, but small ones can be far off, and in four salts with nearly degenerate d orbitals Fe's Mössbauer splittings were mostly 1.6 to 3 times too large."}, "notes": ["The gradients are for atoms at rest. Vzz is the tensor's principal value of largest size. A coupling is the size of eQVzz/h, for the isotope's tabulated quadrupole moment Q (Stone, IAEA, INDC(NDS)-0833, 2021). A site's number counts its element's sites in the structure's order.", "Spin–orbit coupling is left out, which can move the gradients at and beside Gd. In our tests it moved some heavy elements' by next to nothing, and Bi's in Bi₂Se₃ by over half.", "The gradient at Gd is less sure than the known error says: in our tests on three metals, Gd's was 0.4 to 1.6 times the measured one.", "The gradients are those of the magnetic state, whose order, uneven filling of the orbitals or slight distortion can give a site a gradient or an asymmetry that the structure's symmetry forbids. Where it makes a site's atoms differ, the largest is given. An NQR line leaves out the hyperfine field of that order, which would split it.", "The remaining notes are on the crystal's structure and ground state.", "In our tests on oxides, the gap in r²SCAN with a U missed measured ones by 0.5 eV on average, and was about as often too wide as too narrow.", "r²SCAN+U can choose the wrong magnetic order, or give one to a crystal that really has none."], "caution": "The crystal's structure or ground state is in some doubt; see the notes after the results.", "values": {"sites": {"K": {"Vzz_1e21_V_per_m2": 0.84, "asymmetry": 0.43, "isotope": "39K", "quadrupole_coupling_size_MHz": 1.22, "highest_NQR_line_MHz": 0.63}, "Gd": {"Vzz_1e21_V_per_m2": 22.0, "asymmetry": 0.78, "isotope": "155Gd", "quadrupole_coupling_size_MHz": 677, "highest_NQR_line_MHz": 371}, "Co": {"Vzz_1e21_V_per_m2": 7.18, "asymmetry": 0.51, "Vzz_axis": "along b", "isotope": "59Co", "quadrupole_coupling_size_MHz": 72.9, "highest_NQR_line_MHz": 15.2}, "O1": {"Vzz_1e21_V_per_m2": 4.46, "asymmetry": 0.49, "isotope": "17O", "quadrupole_coupling_size_MHz": 2.76, "highest_NQR_line_MHz": 0.795}, "O2": {"Vzz_1e21_V_per_m2": 4.86, "asymmetry": 0.32, "isotope": "17O", "quadrupole_coupling_size_MHz": 3.01, "highest_NQR_line_MHz": 0.884}}}, "structure": {"cell": {"a": 3.555, "b": 12.005, "c": 9.363}, "sites": [["K", "4c", 0, 0.2686, 0.25], ["Gd", "4a", 0, 0, 0], ["Co", "4c", 0, 0.5407, 0.25], ["O", "4c", 0, 0.9548, 0.25], ["O", "8f", 0, 0.3888, 0.5669]], "relaxed_in": "r²SCAN+U (U = 2.3 eV on Co)", "starting_structure": "a calculated one from the Open Quantum Materials Database"}, "ground_state": {"method": "r²SCAN+U", "program": "dft", "energy_above_hull_meV_per_atom": 111, "magnetic_order": "ferrimagnetic", "kind_of_order_is_decided_in_this_method": false}, "notes_on_the_results": {"notes": ["By Löwdin's projections, Co's d orbitals hold 7.30 electrons, and dxy + dx²−y² − (dxz + dyz)/2 − dz² is +0.05, with z along the axis of Vzz. These counts move charge from anions to cations, so they compare only between sites with like neighbours, and to about 0.03 electron. A positive imbalance makes Vzz more positive, but uneven p orbitals, which aren't counted, often outweigh it.", "The remaining notes are on the crystal's structure and ground state.", "The magnetic order is undecided, since the lowest states are too close to rank with confidence.", "The electrons with a U may settle in several states, and this is the lowest that a search found in this cell."]}, "run_times": {"this_property": ["r²SCAN+U single point with electric field gradients (12 atoms, 192 k-points, spin-polarised): 2.3 min on 4 vCPUs (Intel Xeon).", "r²SCAN+U single point (12 atoms, 192 k-points, spin-polarised): 2.1 min on 4 vCPUs (Intel Xeon).", "Together these used 18 vCPU-minutes."]}}